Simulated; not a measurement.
{"formula": "InGaN2", "space_group": "Pmc2_1", "property": "point defect", "of": {"defect": "In on Ga's site"}, "method": {"name": "r²SCAN supercell at one k-point, searched from several starting structures in PBEsol, corrected for its size, and set against HSE06's band edges", "program": "VASP 6.6.1, with our DFT code for the band edges and the permittivity, and pydefect 0.10.1 for the correction", "known_error": "This sort of defect wasn't checked systematically, but donors' levels deeper than 0.1 eV were 0.4 eV from measured ones on average, and anion vacancies' 0.6 eV; formation energies were 0.5 eV off for Schottky and Frenkel pairs, nearly all in halides, and a like calculation of neutral oxygen vacancies was 0.8 eV off."}, "notes": ["Charges from +2 to −2 were calculated, in a supercell of 64 atoms whose images lie 10.4 Å apart. There, at one mean-value k-point, away from Γ, VASP relaxed 15 defect structures with PBEsol, and then, with r²SCAN, the best at each charge that the defect held. A relaxation stops, often at its first step in the second functional, once it is predicted to gain under 4 meV more in the first or 8 meV in the second, and that gain is counted. One that runs out of steps may have up to 50 meV left. The size correction (after Kumagai and Oba) uses a static permittivity of 11.2 to 12.4 by axis.", "An electron that might trap itself beside it wasn't sought. Only the nearest neighbours are listed, so longer bonds may be left out."], "caution": "Some of these results are doubtful; see the notes after them.", "structure": {"cell": {"a": 3.344, "b": 5.855, "c": 5.452}, "sites": [["In", "2a", 0, 0.1736, 0], ["Ga", "2b", 0.5, 0.3394, 0.499], ["N", "2a", 0, 0.1838, 0.6014], ["N", "2b", 0.5, 0.3573, 0.1423]], "relaxed_in": "r²SCAN", "starting_structure": "an ordered model of a disordered alloy, made by putting other elements into a structure from the Materials Project or the Crystallography Open Database and relaxing it with the learned potential PET-OMat"}, "values": {"host_band_gap_eV": 1.59, "stable_charges": [0], "transition_levels": [], "formation_energy_with_fermi_level_at_valence_band_top_eV": {"0": 0.13}, "formation_energy_with_fermi_level_in_mid_gap_eV": 0.13, "growth_for_these_energies": {"chemical_potentials_from_elements_at_0_K_eV": {"In": 0.0, "Ga": -1.11}, "in_equilibrium_with": ["the phases into which the crystal would decompose, in its place", "elemental In", "solid GaN from the Materials Project"]}}, "ground_state": {"method": "r²SCAN", "program": "our DFT code", "energy_above_hull_meV_per_atom": 33, "magnetic_order": "none"}, "notes_on_the_results": {"notes": ["Aligned by the mean electrostatic potential, HSE06's valence-band top lies 0.52 eV below r²SCAN's, and its conduction-band bottom 0.21 eV above r²SCAN's, whose gap is 0.86 eV with the supercell's settings. Unless it is said below, a deep level stays put while those edges move, so its depth changes by that edge's shift.", "The defect is neutral at every Fermi level, with no level in the gap.", "At a charge of 0, it has 4 N at 2.12 to 2.16 Å, where Ga had 4 N at 1.94 to 1.98 Å.", "By these energies the crystal can't form from N₂ at 1000 K and 1 bar (−1.03 eV for N), so, of the growths that its competing phases allow, the one that needs the least of that gas is taken, whether or not it is the best. These energies put the crystal 33 meV per atom above its competing phases of other formulas, so it is taken as level with them, which narrows the chemical potentials' range or fixes them.", "With the Fermi level at the valence-band top, the formation energy is 2.84 eV at a charge of +2 and 4.11 eV at +1. By these runs those charges are never stable, and in a larger cell the defect may not keep them.", "The remaining notes are on the crystal's structure and ground state.", "At its size, the gap in r²SCAN is typically 20 to 40% too narrow, by our tests, and can be under half the real one."]}, "run_times": {"this_property": ["Our DFT code, r²SCAN single point (8 atoms, 90 k-points): 5 s on 4 vCPUs (AMD EPYC).", "Our DFT code, HSE06 single point (8 atoms, 160 k-points): 19 s on 16 vCPUs (AMD EPYC).", "Our DFT code, r²SCAN single point with band energies (8 atoms, 250 k-points, bands at 4 k-points): 8 s on 4 vCPUs (AMD EPYC).", "Our DFT code, r²SCAN DFPT Γ-point phonons, permittivity and Born charges with their ground state (8 atoms, 224 k-points, further k-points of its own for the field's response): 33 s on 16 vCPUs (AMD EPYC).", "pydefect, finite-size charge corrections, 15 runs: 2 to 3 s each on 4 vCPUs (AMD EPYC), summing to 42 s.", "Its runs, timed or not, include those on the perfect crystal, and any on an element, but not those behind its hull of competing phases."]}}